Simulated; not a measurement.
{"formula": "AgBiMoO5", "space_group": "C2/c", "property": "band gap", "method": {"name": "HSE06, without phonons or spin–orbit coupling, but for the values that name the coupling", "program": "dft", "known_error": "In our tests on nine compounds of Cu with an early transition metal, HSE06 was usually too wide, by 0.3 eV on average, and in two such oxides of Ag it was within 0.25."}, "notes": ["The change that spin–orbit coupling makes to the gap is from HSE06 made self-consistent with it.", "Coordinates of k are in the reciprocal axes of the conventional cell."], "values": {"band_gap_eV": 1.53, "gap_type": "indirect", "valence_top_at": "zone-boundary point k = (0.5, 0.5, 0)", "conduction_bottom_at": "Γ", "least_direct_gap_eV": 1.59, "least_direct_gap_at": "Γ", "band_gap_with_spin_orbit_eV": 1.39, "least_direct_gap_with_spin_orbit_eV": 1.44}, "structure": {"cell": {"a": 8.715, "b": 9.2, "c": 8.541, "beta": 118.55}, "sites": [["Ag", "4e", 0, 0.3027, 0.25], ["Bi", "4a", 0, 0, 0], ["Mo", "4e", 0, 0.6359, 0.25], ["O", "4e", 0, 0.0729, 0.25], ["O", "8f", 0.013, 0.2515, 0.5897], ["O", "8f", 0.187, 0.4785, 0.8541]], "relaxed_in": "r²SCAN", "starting_structure": "a calculated one from the Alexandria database"}, "ground_state": {"method": "r²SCAN", "program": "dft", "energy_above_hull_meV_per_atom": 148, "band_gap_eV": 0.92, "band_gap_with_spin_orbit_eV": 0.82, "magnetic_order": "none"}, "run_times": {"this_property": ["HSE06 single point with band energies, 2 runs (16 atoms): 15 s (18 k-points, bands at 1 k-point) and 32 s (54 k-points, bands at 5 k-points) on 16 vCPUs (AMD EPYC).", "HSE06+SOC single point with band energies (16 atoms, 18 k-points, bands at 1 k-point): 48 s on 32 vCPUs (AMD EPYC).", "Together these used 38 vCPU-minutes."]}}